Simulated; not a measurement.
{"formula": "Rb6InP3S14", "space_group": "C2/c", "property": "band gap", "method": {"name": "HSE06, without phonons or spin–orbit coupling, but for the values that name the coupling", "program": "dft", "known_error": "In our tests on 150 semiconductors to which it gave 1 to 4 eV, HSE06 missed the measured gap by 0.3 eV on average, and was up to about 1 eV too narrow in ionic ones."}, "structure": {"cell": {"a": 19.552, "b": 10.961, "c": 12.952, "beta": 107.24}, "sites": [["Rb", "8f", 0.0932, 0.118, 0.0877], ["Rb", "8f", 0.1171, 0.3183, 0.4891], ["Rb", "8f", 0.215, 0.1143, 0.852], ["In", "4e", 0, 0.632, 0.25], ["P", "4e", 0, 0.943, 0.25], ["P", "8f", 0.1938, 0.4678, 0.8294], ["S", "8f", 0.0435, 0.1756, 0.66], ["S", "8f", 0.0428, 0.4803, 0.1288], ["S", "8f", 0.075, 0.0473, 0.3519], ["S", "8f", 0.1257, 0.3921, 0.239], ["S", "8f", 0.1302, 0.3747, 0.9052], ["S", "8f", 0.2325, 0.3621, 0.7343], ["S", "8f", 0.233, 0.0707, 0.5667]], "relaxed_in": "r²SCAN+rVV10", "starting_structure": "a measured one from the Crystallography Open Database"}, "values": {"band_gap_eV": 3.06, "gap_type": "direct", "valence_top_at": "Γ", "conduction_bottom_at": "Γ", "least_direct_gap_eV": 3.06, "band_gap_with_spin_orbit_eV": 3.06}, "ground_state": {"method": "r²SCAN+rVV10", "program": "dft", "energy_above_hull_meV_per_atom": 0, "band_gap_eV": 2.4, "magnetic_order": "none"}, "notes_on_the_results": {"notes": ["Spin–orbit coupling doesn't change the gap in r²SCAN on this structure, and so is taken not to change HSE06's."]}, "run_times": {"this_property": ["HSE06 single point with band energies (48 atoms, 4 k-points, bands at 4 k-points): 47 s on 32 vCPUs (AMD EPYC).", "r²SCAN single point, 2 runs (48 atoms): 12 s (15 k-points) and 24 s (30 k-points) on 16 vCPUs (AMD EPYC).", "r²SCAN single point with band energies, 3 runs (48 atoms, 15 k-points): from 16 s (bands at 6 k-points) to 34 s (bands at 32 k-points) on 16 vCPUs, summing to 73 s.", "r²SCAN+SOC single point with band energies (48 atoms, 15 k-points, with a search for the band edges over many further k-points): 70 s on 16 vCPUs (AMD EPYC).", "Together these used 73 vCPU-minutes.", "Of these, the runs added for a study of the band edges with spin–orbit coupling (methods run: r²SCAN, r²SCAN+SOC) used 48 vCPU-minutes.", "A calculation may also rest on runs that weren't added for it."]}}